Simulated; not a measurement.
{"formula": "Na3Y2AcS6", "space_group": "C2/m", "property": "effective masses", "method": {"name": "r²SCAN without spin–orbit coupling or phonons, as the bare bands' conductivity masses, averaged over each edge's carriers at 300 K", "program": "The DFT code and BoltzTraP2 26.3.1", "known_error": "In our tests against HSE06 with spin–orbit coupling, r²SCAN's mean masses were 8% off for the electrons of 12 semiconductors and 13% off for the holes of nine, which were mostly too light."}, "notes": ["A carrier's mass is the harmonic mean over directions.", "The distance to the next band is the least at one k-point, among the states within 0.1 eV of the edge.", "Spin–orbit coupling on its heavy atoms can change the masses markedly.", "Coordinates of k are in the reciprocal axes of the conventional cell.", "The remaining notes are on the crystal's structure and ground state.", "The gap in r²SCAN is typically 20 to 30% too narrow, by our tests."], "caution": "Some of these results are doubtful; see the notes after them.", "structure": {"cell": {"a": 7.116, "b": 12.334, "c": 7.059, "beta": 109.74}, "sites": [["Na", "2a", 0, 0, 0], ["Na", "4g", 0, 0.3328, 0], ["Y", "4h", 0, 0.1669, 0.5], ["Ac", "2d", 0, 0.5, 0.5], ["S", "4i", 0.225, 0, 0.7343], ["S", "8j", 0.2459, 0.1766, 0.2688]], "relaxed_in": "r²SCAN", "starting_structure": "a calculated one from the Alexandria database"}, "values": {"electron_mass_mₑ": 0.62, "electron_masses_by_direction_mₑ": {"along b": 0.53, "at 13° from the normal to the bc plane": 0.59, "at 13° from c": 0.78}, "electron_density_of_states_mass_mₑ": 1.1, "effective_density_of_conduction_states_at_300_K_per_cm3": 2.8e+19, "conduction_bottom_at": "zone-boundary point k = (0, 1, 0)", "distance_to_the_next_conduction_band_eV": 0.41, "hole_mass_mₑ": 1.6, "hole_masses_by_direction_mₑ": {"normal to the ab plane": 0.91, "along a": 2.5, "along b": 2.6}, "hole_density_of_states_mass_mₑ": 4.6, "effective_density_of_valence_states_at_300_K_per_cm3": 2.5e+20, "valence_top_at": "near k = (0, 0.38, 0)", "distance_to_the_next_valence_band_eV": 0.0}, "ground_state": {"method": "r²SCAN", "program": "dft", "energy_above_hull_meV_per_atom": 20, "magnetic_order": "none"}, "notes_on_the_results": {"notes": ["With spin–orbit coupling the valence top is at Γ, so the holes' masses may differ from these."]}, "run_times": {"this_property": ["r²SCAN single point with band energies, 6 runs (12 atoms, 36 k-points): from 8 s (bands at 87 k-points) to 35 s (bands at 320 k-points) on 16 vCPUs (Intel Xeon), summing to 2.3 min.", "r²SCAN single point with band energies (12 atoms, 36 k-points, bands at 1 k-point): 12 s on 4 vCPUs (Intel Xeon).", "BoltzTraP2, band interpolation and Boltzmann transport (12 atoms, 7 bands, 666 irreducible k-points): 20 s on 4 vCPUs (AMD EPYC).", "Together these used 39 vCPU-minutes."]}}